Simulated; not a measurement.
{"material": "amorphous SiO₂/largely crystalline HfO₂ with an oxide layer of Nd, at 3.6×10¹⁴ cations/cm²", "family": "thinner and thicker dipole layers between amorphous silica and largely crystalline hafnia", "design": {"dopant": "Nd", "codopant": null, "share": 50, "cations": 4}, "added_cations_1e14_per_cm2": {"Nd": 3.63}, "method": "Learned potentials made this structure. NEP89 quenched the two films, and PET-MAD relaxed them, and then, with every mass set to 25 u, melted the middle of the stack at 5000 K, held it at 3200 K for 4.5 ps, cooled it to 1400 K in 9 ps and then to 100 K, and relaxed it. r²SCAN in our DFT code at 500 eV (PAW, Γ point, dipole correction) then relaxed it for up to 12 steps, towards 0.12 eV/Å. Atoms tagged 0 stayed where the potentials put them, and those tagged 2 moved as one body. The undoped stacks' and crystalline oxides' values were calculated beforehand in our DFT code, with the same PAW files. A threshold shift is the vacuum step of a blank, which is the same stack with a layer of HfO₂, less this stack's. The learned potential is poor for open 4f shells, so it melted La in place of Nd, and only the DFT relaxation tells the two apart. There Nd is trivalent, with its 4f electrons held in the core, so their levels are left out of the gap. The blank's layer has as many cations as this one. What HSE06 adds to the blank is taken from a blank with eight. No cell was tested for whether bonds still join the silica to the hafnia.", "check_against_measurements": "At this dose the method failed its check. With La, Al and Y, mean shifts from the blank were 0.165 V off, where predicting no shift gives 0.166, though the three came out in the measured order. From the stack with no layer, which wasn't the check's zero, they were 0.05 V off. The measured values were interpolated or scaled from other doses, and the other elements and quantities are unchecked at this one. No measured shift was compared for Nd.", "limits": "There is no silicon channel, gate metal or fixed charge, and the layer was put at the interface by hand. The potentials have no explicit long-range electrostatics. PET-MAD's energies favour large dipoles more than r²SCAN's do, so it probably exaggerates differences between layers. The slab's free faces can set its gap. The melt's height is fixed by an assumed volume for each oxide, which the added thickness mostly repeats.", "note": "This is one small glass. Its step scatters from glass to glass by 0.6 to 1.2 V, depending on the layer, so only the mean of many is a prediction. A state's shares are as our DFT code divides it among the atoms, and another division would give other shares.", "caution": "Some of these results are doubtful; see the notes after them.", "zero_of_the_shifts": "The blank only adds HfO₂ to HfO₂, which should shift nothing, yet its vacuum step lies 0.21 ± 0.05 V from that of the stack with no layer, for an unknown cause. So the zero of these shifts is unsure by about that much, and those from the blank were mostly more negative than the measured ones.", "threshold_shift_of_all_cells_V": {"mean": -0.3, "standard_error": 0.073, "cells": 127, "mean_from_the_stack_with_no_layer": -0.086}, "r2SCAN": {"vacuum_step_hafnia_less_silica_eV": -1.516, "slab_gap_eV": 4.2, "highest_filled_state_shares": {"O": 0.94, "Si": 0.01, "Hf": 0.02, "Nd": 0.03}, "lowest_empty_state_shares": {"O": 0.39, "Si": 0.0, "Hf": 0.61, "Nd": 0.0}, "threshold_shift_V": 0.135, "largest_force_left_eV_per_angstrom": 0.089, "dopants": {"Nd": {"effective_coordination_number": 5.13, "oxygen_bond_angstrom": 2.384, "share_of_its_oxygens_on_Si": 0.41, "share_of_its_oxygens_on_Hf": 0.65}}, "Si_O_Si_bridges": 43, "oxygens_on_one_Si": 10, "O_O_bonds": 0}, "structure_from_the_learned_potentials": {"cell_angstrom": [10.5, 10.5, 28.0], "elements": "O O Si O O O O O O O Si O O O Si Si O O Si Si O O Si Si O O Si O Si Si O Si Si Si Si Si O Si Si O Si O Si O O O O O Si O O O O O O Si O O O O O O O Si O O Si O O O O O Hf O O Hf O O O O O Hf Hf Hf O Hf O O O O Hf O O O Hf O O Hf Hf O O O O O O O Hf O O O Hf Hf Hf O O O O O O O O Hf O O O Hf Hf Hf O Hf O Hf O O Hf O O O O Hf Hf Hf O O O O O O Nd O Nd O Nd Nd", "tags": "0101110100101101000010010111110001110000000001010000111101111101111110002112122122111122222122111122112112122111211221212211211212222112112212211111111111", "positions_angstrom": [[8.918, 8.432, 8.383], [0.802, 9.484, 12.912], [9.775, 1.052, 7.15], [7.725, 10.098, 10.044], [9.624, 8.689, 11.02], [5.62, 0.751, 11.124], [4.837, 8.443, 7.981], [10.417, 5.986, 13.074], [6.283, 1.078, 8.597], [0.777, 1.049, 6.562], [5.858, 7.39, 11.181], [5.702, 6.305, 5.553], [1.206, 9.905, 10.088], [4.96, 6.73, 9.991], [7.134, 6.383, 6.425], [0.261, 9.768, 11.444], [3.78, 4.45, 5.298], [2.109, 9.531, 5.437], [1.842, 8.138, 6.279], [5.511, 2.351, 7.952], [8.882, 5.815, 15.268], [2.535, 3.349, 7.252], [4.111, 5.93, 5.949], [8.209, 3.725, 10.484], [6.579, 3.515, 7.729], [10.275, 3.523, 13.976], [0.639, 0.935, 9.843], [4.288, 4.238, 11.849], [10.22, 6.495, 14.632], [8.423, 8.666, 9.926], [4.159, 5.885, 7.573], [8.142, 3.76, 7.451], [2.794, 3.078, 8.821], [3.454, 0.111, 14.267], [2.843, 4.841, 11.306], [0.052, 4.382, 12.644], [8.94, 2.442, 6.85], [2.239, 0.499, 6.136], [9.228, 8.556, 6.793], [8.087, 7.658, 6.023], [5.133, 6.892, 8.416], [8.111, 5.044, 6.426], [3.501, 2.99, 5.987], [4.367, 2.756, 9.02], [4.866, 2.257, 6.477], [10.4, 0.914, 11.323], [2.849, 6.98, 5.63], [6.868, 4.516, 10.939], [3.508, 9.333, 8.311], [3.264, 0.193, 7.417], [6.653, 6.576, 7.967], [2.259, 8.384, 7.848], [7.33, 7.625, 10.536], [2.724, 6.395, 11.591], [3.652, 9.059, 14.593], [4.447, 10.147, 11.321], [0.204, 7.961, 6.336], [2.542, 4.37, 9.78], [7.787, 2.16, 10.57], [5.819, 6.341, 12.412], [5.137, 8.725, 11.764], [3.538, 0.192, 12.573], [8.663, 4.085, 8.962], [6.866, 0.925, 10.106], [3.758, 9.84, 9.861], [9.481, 4.054, 11.459], [5.828, 4.701, 12.202], [1.799, 1.954, 9.431], [4.561, 1.063, 15.004], [9.102, 10.183, 6.541], [2.8, 1.732, 5.205], [9.939, 0.973, 8.77], [10.335, 7.899, 22.369], [1.646, 2.462, 18.92], [8.488, 2.4, 18.796], [6.835, 2.652, 22.371], [10.139, 7.338, 17.619], [1.588, 3.945, 22.743], [3.335, 1.176, 20.981], [3.388, 10.311, 17.23], [10.333, 9.151, 20.785], [3.335, 2.65, 22.369], [5.039, 1.021, 17.014], [0.039, 8.977, 18.685], [0.358, 9.916, 16.877], [8.625, 6.01, 17.338], [8.585, 1.506, 22.795], [3.335, 6.427, 20.983], [6.836, 6.426, 20.983], [8.583, 9.195, 22.743], [8.585, 5.314, 21.27], [8.661, 10.019, 18.886], [10.336, 6.429, 20.979], [1.584, 1.504, 22.793], [0.114, 10.029, 14.81], [7.338, 7.492, 17.552], [6.992, 2.2, 16.714], [10.327, 3.435, 18.718], [3.335, 7.9, 22.37], [5.084, 1.504, 22.795], [1.571, 10.336, 19.117], [10.14, 8.1, 14.779], [10.334, 1.178, 20.982], [3.048, 4.903, 17.111], [10.379, 4.74, 17.254], [5.086, 6.754, 22.795], [3.358, 8.852, 18.641], [6.834, 9.15, 20.786], [10.334, 3.901, 20.789], [5.099, 2.445, 18.517], [6.647, 9.003, 18.68], [8.499, 0.93, 17.21], [6.836, 7.899, 22.37], [1.147, 6.065, 15.351], [3.871, 5.514, 14.669], [5.081, 3.945, 22.744], [8.581, 3.946, 22.745], [5.073, 10.31, 19.135], [6.835, 1.177, 20.983], [5.095, 4.931, 19.038], [8.587, 6.754, 22.795], [5.085, 0.064, 21.27], [1.627, 7.762, 19.074], [1.604, 5.018, 19.188], [3.335, 3.9, 20.785], [3.353, 3.656, 18.653], [6.789, 3.603, 18.594], [1.584, 0.065, 21.268], [3.024, 7.532, 17.037], [5.085, 5.315, 21.271], [5.084, 9.194, 22.743], [8.583, 0.065, 21.27], [6.834, 3.899, 20.787], [5.038, 7.782, 18.684], [1.702, 1.04, 17.406], [1.583, 9.195, 22.741], [3.17, 2.382, 16.879], [8.525, 5.018, 19.133], [3.335, 9.149, 20.786], [10.335, 2.65, 22.371], [1.491, 6.28, 17.562], [1.584, 5.315, 21.271], [1.584, 6.754, 22.795], [6.687, 10.238, 17.085], [1.928, 0.624, 14.882], [7.012, 4.752, 16.92], [10.355, 1.969, 17.167], [6.449, 3.965, 13.484], [2.759, 7.264, 13.66], [1.654, 4.122, 12.284], [2.518, 3.834, 14.989], [9.03, 0.644, 15.224], [5.006, 6.321, 16.788], [8.061, 3.468, 14.874]]}, "structure_after_r2SCAN": {"cell_angstrom": [10.5, 10.5, 28.0], "elements": "O O Si O O O O O O O Si O O O Si Si O O Si Si O O Si Si O O Si O Si Si O Si Si Si Si Si O Si Si O Si O Si O O O O O Si O O O O O O Si O O O O O O O Si O O Si O O O O O Hf O O Hf O O O O O Hf Hf Hf O Hf O O O O Hf O O O Hf O O Hf Hf O O O O O O O Hf O O O Hf Hf Hf O O O O O O O O Hf O O O Hf Hf Hf O Hf O Hf O O Hf O O O O Hf Hf Hf O O O O O O Nd O Nd O Nd Nd", "tags": "0101110100101101000010010111110001110000000001010000111101111101111110002112122122111122222122111122112112122111211221212211211212222112112212211111111111", "positions_angstrom": [[8.918, 8.432, 8.383], [0.946, 9.159, 12.728], [9.775, 1.052, 7.15], [7.707, 10.038, 10.056], [9.654, 8.59, 10.948], [5.612, 0.718, 11.124], [4.837, 8.443, 7.981], [10.35, 5.794, 12.786], [6.283, 1.078, 8.597], [0.777, 1.049, 6.562], [5.877, 7.334, 11.18], [5.702, 6.305, 5.553], [1.218, 9.822, 9.904], [4.966, 6.698, 9.987], [7.134, 6.383, 6.425], [0.373, 9.584, 11.3], [3.78, 4.45, 5.298], [2.109, 9.531, 5.437], [1.842, 8.138, 6.279], [5.511, 2.351, 7.952], [8.753, 5.499, 14.91], [2.535, 3.349, 7.252], [4.111, 5.93, 5.949], [8.217, 3.64, 10.443], [6.579, 3.515, 7.729], [10.412, 3.336, 13.838], [0.666, 0.879, 9.812], [4.349, 4.185, 11.695], [10.05, 6.281, 14.318], [8.41, 8.611, 9.915], [4.159, 5.885, 7.573], [8.142, 3.76, 7.451], [2.794, 3.078, 8.821], [3.327, -0.096, 14.037], [2.903, 4.822, 11.239], [0.116, 4.194, 12.489], [8.94, 2.442, 6.85], [2.239, 0.499, 6.136], [9.228, 8.556, 6.793], [8.087, 7.658, 6.023], [5.133, 6.892, 8.416], [8.111, 5.044, 6.426], [3.501, 2.99, 5.987], [4.367, 2.756, 9.02], [4.866, 2.257, 6.477], [10.513, 0.739, 11.332], [2.849, 6.98, 5.63], [6.931, 4.493, 10.898], [3.508, 9.333, 8.311], [3.264, 0.193, 7.417], [6.653, 6.576, 7.967], [2.259, 8.384, 7.848], [7.348, 7.554, 10.532], [2.745, 6.356, 11.565], [3.62, 8.875, 14.333], [4.462, 10.085, 11.269], [0.204, 7.961, 6.336], [2.525, 4.396, 9.72], [7.782, 2.09, 10.55], [5.867, 6.265, 12.397], [5.194, 8.698, 11.721], [3.41, 0.117, 12.39], [8.663, 4.085, 8.962], [6.85, 0.867, 10.099], [3.76, 9.822, 9.834], [9.555, 3.786, 11.352], [5.865, 4.631, 12.143], [1.81, 1.939, 9.448], [4.443, 0.87, 14.728], [9.102, 10.183, 6.541], [2.8, 1.732, 5.205], [9.939, 0.973, 8.77], [10.205, 7.418, 21.975], [1.519, 2.038, 18.568], [8.376, 1.96, 18.442], [6.705, 2.17, 21.977], [9.963, 6.959, 17.274], [1.458, 3.464, 22.349], [3.205, 0.695, 20.588], [3.277, 9.972, 16.876], [10.203, 8.67, 20.391], [3.205, 2.169, 21.975], [4.958, 0.638, 16.673], [-0.101, 8.587, 18.308], [0.149, 9.576, 16.503], [8.474, 5.625, 16.962], [8.455, 1.024, 22.402], [3.205, 5.946, 20.59], [6.706, 5.945, 20.589], [8.453, 8.713, 22.349], [8.455, 4.833, 20.876], [8.525, 9.588, 18.532], [10.206, 5.948, 20.586], [1.454, 1.022, 22.4], [-0.044, 9.777, 14.478], [7.14, 7.059, 17.139], [6.908, 1.826, 16.37], [10.216, 3.042, 18.324], [3.205, 7.419, 21.976], [4.955, 1.023, 22.401], [1.442, 9.909, 18.717], [9.877, 7.876, 14.436], [10.204, 0.696, 20.589], [2.89, 4.549, 16.788], [10.235, 4.357, 16.856], [4.956, 6.273, 22.401], [3.22, 8.453, 18.223], [6.704, 8.668, 20.393], [10.204, 3.42, 20.395], [4.975, 2.036, 18.154], [6.512, 8.576, 18.283], [8.386, 0.534, 16.864], [6.706, 7.418, 21.976], [0.976, 5.871, 15.065], [3.788, 5.248, 14.447], [4.951, 3.464, 22.35], [8.452, 3.465, 22.351], [4.958, 9.874, 18.748], [6.705, 0.696, 20.589], [4.98, 4.508, 18.636], [8.457, 6.272, 22.402], [4.955, -0.417, 20.876], [1.492, 7.355, 18.687], [1.428, 4.577, 18.807], [3.205, 3.419, 20.391], [3.212, 3.241, 18.274], [6.687, 3.171, 18.203], [1.454, -0.417, 20.874], [2.877, 7.173, 16.617], [4.955, 4.833, 20.877], [4.954, 8.713, 22.35], [8.454, -0.416, 20.876], [6.705, 3.418, 20.393], [4.888, 7.372, 18.292], [1.583, 0.675, 17.022], [1.453, 8.714, 22.347], [3.006, 2.059, 16.524], [8.39, 4.583, 18.741], [3.205, 8.668, 20.392], [10.205, 2.169, 21.977], [1.346, 5.912, 17.212], [1.454, 4.834, 20.877], [1.454, 6.273, 22.401], [6.589, 9.849, 16.714], [1.792, 0.368, 14.668], [6.907, 4.338, 16.526], [10.232, 1.614, 16.792], [6.464, 3.787, 13.364], [2.621, 7.048, 13.672], [1.74, 4.014, 12.196], [2.38, 3.549, 14.708], [8.891, 0.431, 14.829], [4.892, 5.844, 16.504], [8.103, 3.11, 14.626]]}, "notes_on_the_results": {"known_limit": "Where our DFT code holds a lanthanide's 4f shell in the core, it uses pslibrary's PAW files with an added f projector. That projector was set by agreement with VASP, so a repeat in VASP isn't wholly independent. "}, "run_times": ["melt and quench of 2 cells with the learned potential PET-MAD, 64 runs (154 atoms): 2,499 to 5,071 s each on 4 vCPUs (AMD EPYC, Intel Xeon).", "r²SCAN relaxation in our DFT code, 127 runs (154 atoms): 107 to 627 s each on 16 vCPUs (AMD EPYC, Intel Xeon).", "HSE06 single point in our DFT code, 4 runs (154 atoms): 523 to 857 s each on 16 vCPUs (AMD EPYC, Intel Xeon)."]}